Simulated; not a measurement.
{"title": "First ligand exchange, on TiN(111), with a full layer of NH in the places of the next N: ZnEt₂ binds at N–H and loses Et as C₂H₆", "sort": "first ligand exchange", "process": "Steps of this sort occur in a precursor's half-cycle of atomic layer deposition. These molecules and this surface are one of many combinations that were calculated for comparison, and need not be a working process.", "equation": "N–H* + ZnEt₂ → N–ZnEt* + C₂H₆", "notation": "A star marks what is bound to the surface. Et is ethyl.", "surface": "TiN(111), with a full layer of NH in the places of the next N", "molecules": ["ZnEt₂, diethylzinc (DEZ)", "C₂H₆, ethane"], "series": [{"series": "on several surfaces: ZnEt₂ binds at X–H and loses Et as C₂H₆", "what_changes": "the surface", "here": "TiN(111), with a full layer of NH in the places of the next N"}], "method": {"slab": "The slab was cut from the bulk crystal, with 7 atomic layers, of which 4 are Ti. The lowest 3 are held at the bulk's places. A held layer of O covers its back. The cell has r²SCAN+rVV10's own lattice constants. The full, ordered layer is an idealised ending. For this record DFT relaxed all but the 48 held atoms of the slab's 120 (Ti₄₈N₄₈H₁₂O₁₂), in a periodic cell of 10.35 by 10.35 Å at 120° (0.93 nm²) that is 27.5 Å high.", "dft": "Plane-wave PAW DFT in our DFT code, with a cutoff of 540 eV (around which the plane waves fade out), a 3×3 mesh of k-points shifted from Γ by 0.5 and 0.5 of a step, Gaussian smearing of 0.2 eV and a dipole correction. Each gas is one molecule in a box, at the same cutoff. Structures were converged on r²SCAN+rVV10's own forces, to 0.03 eV/Å unless a doubt says otherwise, by our optimiser, in which a learned potential only chooses the next point. Each energy is then a single point with a search for lower electronic states, magnetic ones included. The values in rev-vdW-DF2 and RPBE are such single points on r²SCAN+rVV10's structures, and not those methods' own minima or saddles. RPBE has no dispersion term, so can put a state that dispersion binds, as it does a large adsorbed molecule, far too high.", "search": "Paths were searched with the potential PET-MAD (PET-MAD-S 1.6, learned from r²SCAN without spin), with D3(BJ) added. From 8 choices of reacting atoms it relaxed 202 poses with the bonds half made, tried to climb from 32 of them to saddles, and drove the bonds from 20 other starts, and found 51 paths, repeats included. The choices were of these sorts: at an NH bonded to three Ti, with that group's own hydrogen; at an NH bonded to three Ti, with the proton of a neighbour, an NH bonded to three Ti; at an NH bonded to three Ti, with that group's own hydrogen, from a start that also touches an NH bonded to three Ti. A second learned potential made 180 further searches for saddles and relaxed 200 poses of the adsorbed gas. 8 of the lowest paths were then tried in DFT. The record gives one that runs downhill from the gas if there is one, and otherwise the lowest, preferring those without side reactions. Each saddle has a negative curvature in DFT, and was followed down on both sides. A lower path, or another reaction altogether, may exist. Any barrier between the gas and the path's start wasn't searched for in DFT.", "zero_point_terms": "They are harmonic, from the vibrations of 20 atoms at and around the reacting bonds, with all the others held. Each is for r²SCAN+rVV10's own states, and needn't suit a method whose value is between others. None is given for a value whose free molecule isn't wholly among those atoms.", "warnings": "The optimiser's points go through the program's interface for dynamics, which can warn of a trajectory's energy whenever the search jumps to an unrelated structure. A real change of electronic state at a given structure shows against its single point, and is then listed as a doubt."}, "known_errors": ["This sort of step missed our check against measurements. Against 4 measured apparent activation energies, of silanes with silica's OH and of water with Al–CH₃, with zero-point terms added, r²SCAN+rVV10 was off by 0.27 eV on average (31% of their mean size), and too low in 2. On the same structures the error was 0.26 eV (30%) in HSE06-D3(BJ), 0.28 eV (33%) in rev-vdW-DF2, 0.48 eV (56%) in RPBE. Of 5 differences over 0.3 eV between those cases, r²SCAN+rVV10 had the right sign in 3, and was off by 0.45 eV (55%) on average. One reference was measured in supercritical CO₂, and one is our slope through two measured rates. No barrier of a metal precursor, or on a nitride, was checked. As a rough test of energies, one molecule's ligand exchanges in r²SCAN+rVV10 released this share of a whole cycle's measured heat, which includes the film's condensation: 72% for Al₂O₃.", "In 97 random steps of this kind, searched with one potential, a second search with twice the tries found a path more than 0.1 eV lower, or one with no barrier, in 16, where barriers averaged 0.9 eV. Three slower ones hadn't ended, and neither search can find a mechanism that wasn't among its routes.", "On our structures, mostly of non-metals, VASP's single points repeated 133 of r²SCAN+rVV10's barriers to 0.008 eV on average (1% of their mean size), and 159 reaction energies to 0.012 eV (1%). A finer k-mesh moved such values by under 0.01 eV on average (under 1%), and by 0.17 eV at most.", "Energies are electronic ones, extrapolated to no smearing, with no zero-point, thermal or entropy terms and no spin–orbit coupling. They hold for this slab and coverage, and the slab's size wasn't varied for this case."], "reacting_bonds": {"site_and_mechanism": "at an NH bonded to three Ti, with that group's own hydrogen, from a start that also touches an NH bonded to three Ti", "bonds_to_form": ["H102–C123", "Zn121–N101"], "bonds_to_break": ["N101–H102", "Zn121–C123"], "pairs_that_the_search_drew_together": ["Zn121–N95"]}, "outcome": "One saddle was found on the path.", "values": [{"quantity": "barrier", "definition": "The energy of the saddle less that of the path's start.", "eV": {"r²SCAN+rVV10": 0.63, "rev-vdW-DF2": 0.8, "RPBE": 1.18}, "agreement": "The slab's 2 methods with dispersion span 0.17 eV, or 27% of r²SCAN+rVV10's value.", "zero_point_term_to_add_eV": {"r²SCAN+rVV10": -0.12}}, {"quantity": "saddle's energy from the gas", "definition": "The energy of the saddle less that of the reactants apart. It's negative where the saddle lies below the gas's level.", "eV": {"r²SCAN+rVV10": 0.03, "rev-vdW-DF2": 0.31, "RPBE": 1.56}, "agreement": "The slab's 2 methods with dispersion agree on the sign, and span 0.28 eV."}, {"quantity": "reverse barrier", "definition": "The energy of the saddle less that of the path's end.", "eV": {"r²SCAN+rVV10": 1.85, "rev-vdW-DF2": 1.81, "RPBE": 2.02}, "agreement": "The slab's 2 methods with dispersion span 0.04 eV, or 2% of r²SCAN+rVV10's value.", "zero_point_term_to_add_eV": {"r²SCAN+rVV10": -0.17}}, {"quantity": "largest rise", "definition": "Each method's own largest rise from one state to a later one, between the reactants and the products, among the states that it calculated. In r²SCAN+rVV10 it's from the path's start to the saddle.", "eV": {"r²SCAN+rVV10": 0.63, "rev-vdW-DF2": 0.8, "RPBE": 1.56}, "agreement": "The slab's 2 methods with dispersion span 0.17 eV, or 27% of r²SCAN+rVV10's value.", "zero_point_term_to_add_eV": {"r²SCAN+rVV10": -0.12}}, {"quantity": "adsorption energy", "definition": "The energy of the path's start less that of the reactants apart. It's negative where the gas binds, before it reacts. Only places near the reacting sites were searched.", "eV": {"r²SCAN+rVV10": -0.6, "rev-vdW-DF2": -0.49, "RPBE": 0.37}, "agreement": "The slab's 2 methods with dispersion agree on the sign, and span 0.11 eV, or 18% of r²SCAN+rVV10's value. RPBE, without dispersion, has the opposite sign to r²SCAN+rVV10."}, {"quantity": "reaction energy", "definition": "The energy of the products apart less that of the reactants apart. It's negative where the step releases energy. The surface after was relaxed from this path's end, and may not be in its lowest form.", "eV": {"r²SCAN+rVV10": -1.53, "rev-vdW-DF2": -1.26, "RPBE": -0.69}, "agreement": "The slab's 2 methods with dispersion agree on the sign, and span 0.27 eV, or 18% of r²SCAN+rVV10's value. RPBE, without dispersion, has the same sign as r²SCAN+rVV10."}, {"quantity": "reaction energy before anything leaves", "definition": "The energy of the path's end less that of the reactants apart.", "eV": {"r²SCAN+rVV10": -1.82, "rev-vdW-DF2": -1.51, "RPBE": -0.46}, "agreement": "The slab's 2 methods with dispersion agree on the sign, and span 0.31 eV, or 17% of r²SCAN+rVV10's value. RPBE, without dispersion, has the same sign as r²SCAN+rVV10."}, {"quantity": "desorption energy of what leaves", "definition": "The energy of the products apart less that of the path's end. It includes the surface's relaxation afterwards, and no barrier to it was searched for.", "eV": {"r²SCAN+rVV10": 0.29, "rev-vdW-DF2": 0.24, "RPBE": -0.23}, "agreement": "The slab's 2 methods with dispersion agree on the sign, and span 0.05 eV, or 17% of r²SCAN+rVV10's value. RPBE, without dispersion, has the opposite sign to r²SCAN+rVV10.", "zero_point_term_to_add_eV": {"r²SCAN+rVV10": -0.04}}], "rate_constants": {"about": "log₁₀ of rates in s⁻¹ over one saddle at one site, by harmonic transition-state theory. Each takes its method's energies, and r²SCAN+rVV10's quantum vibrations of the atoms that the zero-point terms cover, with those under 50 cm⁻¹ raised to that. The spread is that of the methods with dispersion. It isn't the whole error, since tunnelling, other paths, anharmonic motion and the other atoms' entropy are left out. None is given where a barrier is too low for the theory, or from a molecule that the method binds by under 3kT. They haven't been checked against measurements, and aren't rates of growth or etching.", "tables": [{"of": "From the path's start over the saddle. The molecule can desorb instead, so this doesn't rank gases by how readily they react.", "rates": [{"celsius": 100, "log10_per_second": {"r²SCAN+rVV10": 5.3, "rev-vdW-DF2": 2.9, "RPBE": null}, "spread_in_decades": 2.4}, {"celsius": 200, "log10_per_second": {"r²SCAN+rVV10": 6.7, "rev-vdW-DF2": 4.9, "RPBE": null}, "spread_in_decades": 1.8}, {"celsius": 300, "log10_per_second": {"r²SCAN+rVV10": 7.6, "rev-vdW-DF2": 6.1, "RPBE": null}, "spread_in_decades": 1.5}, {"celsius": 400, "log10_per_second": {"r²SCAN+rVV10": 8.3, "rev-vdW-DF2": 7.0, "RPBE": null}, "spread_in_decades": 1.3}]}, {"of": "Backwards from the path's end over the saddle. The molecule can desorb instead, so this doesn't rank gases by how readily they react.", "rates": [{"celsius": 100, "log10_per_second": {"r²SCAN+rVV10": -10.9, "rev-vdW-DF2": -10.4, "RPBE": null}, "spread_in_decades": 0.5}, {"celsius": 200, "log10_per_second": {"r²SCAN+rVV10": -6.2, "rev-vdW-DF2": -5.7, "RPBE": null}, "spread_in_decades": 0.5}, {"celsius": 300, "log10_per_second": {"r²SCAN+rVV10": -3.0, "rev-vdW-DF2": -2.7, "RPBE": null}, "spread_in_decades": 0.3}, {"celsius": 400, "log10_per_second": {"r²SCAN+rVV10": -0.8, "rev-vdW-DF2": -0.5, "RPBE": null}, "spread_in_decades": 0.3}]}]}, "notes": ["A separate search over sites and conformers found no product of this equation alone that lies more than 0.05 eV below this path's."], "states": {"about": "All of these are r²SCAN+rVV10's, unless a key names another method. An atom's number is its place in the cell, and a bonded neighbour is any atom within about 1.3 times the sum of the covalent radii, which at a saddle can be a mere contact. Energies count from the surface before the step, with any arriving gas far away. An imaginary wavenumber is from DFT's curvature along a direction that the optimiser's model gave, so its size is a lower limit. Stiff vibrations are the harmonic ones above 1300 cm⁻¹, of the atoms around the reacting bonds alone. Where a molecule has no bound empty level, its LUMO is a state of its box. The dipole is the whole cell's, and is positive where its positive end is on top.", "in_order": [{"state": "the surface before the step", "is": "a minimum", "lengths_Å": {"N101–H102": 1.01}, "stiff_vibrations_per_cm": [3508, 3509], "bonded_neighbours_Å": {"N95": "H96 1.01, Ti78 2.03, Ti81 2.03, Ti82 2.03", "N101": "H102 1.01, Ti81 2.03, Ti84 2.03, Ti80 2.03", "H102": "N101 1.01"}, "bader_charges_e": {"N95": -1.45, "N101": -1.45, "H102": 0.35}, "work_function_eV": 2.49, "dipole_e_Å": 1.76}, {"state": "the arriving gas", "is": "a molecule of ZnC₄H₁₀", "lengths_Å": {"Zn121–C123": 1.93}, "bonded_neighbours_Å": {"Zn121": "C130 1.93, C123 1.93", "C123": "H128 1.10, H127 1.10, C122 1.53, Zn121 1.93"}, "bader_charges_e": {"Zn121": 0.78, "C123": -0.31}, "homo_lumo_gap_eV": {"r²SCAN+rVV10": 5.15}}, {"state": "the path's start", "is": "a minimum", "energy_eV": -0.6, "lengths_Å": {"H102–C123": 2.43, "Zn121–N101": 3.6, "N101–H102": 1.01, "Zn121–C123": 1.94, "Zn121–N95": 3.82}, "bonded_neighbours_Å": {"N95": "H96 1.01, Ti81 2.03, Ti82 2.03, Ti78 2.03", "N101": "H102 1.01, Ti81 2.02, Ti84 2.03, Ti80 2.03", "H102": "N101 1.01", "Zn121": "C130 1.94, C123 1.94", "C123": "H127 1.10, H128 1.10, C122 1.54, Zn121 1.94"}, "bader_charges_e": {"N95": -1.45, "N101": -1.46, "H102": 0.36, "Zn121": 0.78, "C123": -0.32, "sum over the atoms from the gas": -0.01}, "work_function_eV": 2.6, "dipole_e_Å": 1.7}, {"state": "the saddle", "is": "a saddle", "energy_eV": 0.03, "lengths_Å": {"H102–C123": 1.47, "Zn121–N101": 2.95, "N101–H102": 1.24, "Zn121–C123": 2.23, "Zn121–N95": 2.17}, "angles_deg": {"N101–H102–C123": 165, "Zn121–C123–H102": 66, "H102–N101–Zn121": 38, "C123–Zn121–N101": 60}, "imaginary_wavenumber_per_cm": 985, "bonded_neighbours_Å": {"N95": "H96 1.02, Ti81 2.05, Ti82 2.08, Ti78 2.15, Zn121 2.17", "N101": "H102 1.24, Ti80 1.94, Ti81 1.98, Ti84 1.99", "H102": "N101 1.24", "Zn121": "C130 1.99, C123 2.23, N103 2.12, N95 2.17", "C123": "H127 1.10, H128 1.10, C122 1.52, Zn121 2.23"}, "bader_charges_e": {"N95": -1.51, "N101": -1.48, "H102": 0.38, "Zn121": 0.99, "C123": -0.32}, "work_function_eV": 3.47, "dipole_e_Å": 1.25, "other_bonds_since_the_reactants": "N103–Zn121 formed"}, {"state": "the path's end", "is": "a minimum", "energy_eV": -1.82, "lengths_Å": {"H102–C123": 1.09, "Zn121–N101": 1.94, "N101–H102": 2.98, "Zn121–C123": 3.69, "Zn121–N95": 2.24}, "bonded_neighbours_Å": {"N95": "H96 1.02, Ti81 2.06, Ti82 2.06, Ti78 2.11, Zn121 2.24", "N101": "Ti80 1.91, Ti81 2.01, Ti84 2.01, Zn121 1.94", "H102": "C123 1.09", "Zn121": "N101 1.94, N95 2.24, N103 2.25, C130 1.95", "C123": "H128 1.09, H102 1.09, H127 1.09, C122 1.52"}, "bader_charges_e": {"N95": -1.51, "N101": -1.53, "H102": -0.01, "Zn121": 0.98, "C123": 0.04}, "work_function_eV": 3.12, "dipole_e_Å": 1.43, "other_bonds_since_the_reactants": "N103–Zn121 formed"}, {"state": "the surface after the step", "is": "a minimum", "lengths_Å": {"Zn121–N101": 1.93, "Zn121–N95": 2.27}, "stiff_vibrations_per_cm": [1451, 3001, 3041, 3475], "bonded_neighbours_Å": {"N95": "H96 1.02, Ti81 2.06, Ti82 2.06, Ti78 2.12, Zn121 2.27", "N101": "Ti80 1.91, Ti81 2.00, Ti84 2.01, Zn121 1.93", "Zn121": "N101 1.93, N103 2.25, N95 2.27, C130 1.95"}, "bader_charges_e": {"N95": -1.51, "N101": -1.53, "Zn121": 0.98}, "work_function_eV": 3.12, "dipole_e_Å": 1.43, "other_bonds_since_the_reactants": "N103–Zn121 formed"}, {"state": "the leaving gas", "is": "a molecule of C₂H₆", "lengths_Å": {"H102–C123": 1.09}, "bonded_neighbours_Å": {"H102": "C123 1.09", "C123": "H127 1.09, H128 1.09, H102 1.09, C122 1.52"}, "bader_charges_e": {"H102": -0.02, "C123": 0.06}, "homo_lumo_gap_eV": {"r²SCAN+rVV10": 8.37}}]}, "structures": {"about": "Positions in Å of the reacting groups and the atoms that hold them, with the vacuum along +z. The slab is periodic in its plane, so two bonded atoms may be printed a cell apart. The minima and saddles are r²SCAN+rVV10's.", "the path's start": "Ti78 0.86 4.48 14.28; Ti80 6.04 1.49 14.28; Ti81 3.45 2.99 14.29; Ti82 3.45 5.97 14.29; Ti84 6.04 4.48 14.29; N95 2.59 4.48 15.35; H96 2.56 4.47 16.37; N101 5.17 2.99 15.34; H102 5.21 2.96 16.36; N103 5.17 5.97 15.36; Zn121 4.66 4.52 18.56; C122 5.30 1.67 18.71; C123 5.94 3.07 18.67; H124 6.06 0.88 18.74; H125 4.67 1.54 19.59; H126 4.68 1.48 17.83; H127 6.65 3.14 17.84; H128 6.54 3.23 19.58; C129 3.99 7.37 18.67; C130 3.37 5.96 18.69; H131 4.52 7.56 17.74; H132 3.22 8.15 18.77; H133 4.70 7.51 19.49; H134 2.81 5.81 19.62; H135 2.64 5.87 17.88", "the saddle": "Ti78 0.85 4.48 14.24; Ti80 6.02 1.53 14.36; Ti81 3.47 2.98 14.31; Ti82 3.45 5.99 14.30; Ti84 6.04 4.46 14.28; N95 2.63 4.46 15.44; H96 2.00 4.33 16.24; N101 5.18 2.99 15.31; H102 5.10 3.36 16.49; N103 5.18 5.93 15.45; Zn121 3.99 5.10 17.00; C122 4.30 2.37 18.48; C123 5.19 3.48 17.95; H124 4.66 1.94 19.42; H125 3.28 2.72 18.66; H126 4.23 1.55 17.76; H127 6.22 3.11 17.80; H128 5.29 4.28 18.69; C129 3.84 7.47 18.77; C130 3.11 6.17 18.43; H131 3.87 8.16 17.91; H132 3.37 8.03 19.60; H133 4.88 7.29 19.06; H134 3.05 5.55 19.33; H135 2.07 6.39 18.17", "the path's end": "Ti78 0.85 4.47 14.24; Ti80 6.01 1.55 14.38; Ti81 3.46 2.97 14.30; Ti82 3.45 5.98 14.29; Ti84 6.05 4.47 14.30; N95 2.61 4.47 15.42; H96 2.13 4.57 16.31; N101 5.17 2.98 15.34; H102 7.06 3.03 17.65; N103 5.17 5.95 15.41; Zn121 4.46 4.21 16.66; C122 6.19 1.36 18.71; C123 7.11 2.57 18.64; H124 6.13 0.95 19.72; H125 5.18 1.62 18.39; H126 6.55 0.56 18.05; H127 8.15 2.31 18.84; H128 6.81 3.33 19.37; C129 5.00 6.03 18.86; C130 4.23 4.75 18.52; H131 4.66 6.88 18.27; H132 4.90 6.32 19.91; H133 6.07 5.92 18.67; H134 4.53 3.94 19.19; H135 3.16 4.91 18.72"}, "run_times": ["search for the step's paths with the learned potential PET-MAD and D3(BJ) (135 atoms): 3,933 s on 16 vCPUs (AMD EPYC).", "first guesses at the step's saddles with the learned potential PET-MAD and D3(BJ) (135 atoms): 776 s on 16 vCPUs (AMD EPYC).", "searches for saddles and their ends with a learned potential, and not DFT, 3 runs (135 atoms): 35 to 151 s each on one shared H100.", "turning groups about their bonds, with no energies: 2 s on 4 vCPUs (AMD EPYC).", "relaxations with a learned potential, and not DFT, 2 runs (127 to 135 atoms): 25 to 46 s each on one shared H100.", "checks of the proposed structures with the learned potential PET-MAD and D3(BJ), 2 runs (135 atoms): 41 to 170 s each on 8 vCPUs (AMD EPYC).", "r²SCAN+rVV10 relaxation in our DFT code, with the learned potential PET-MAD choosing the steps, 10 runs (120 to 135 atoms): 115 to 691 s each on 16 vCPUs (AMD EPYC, Intel Xeon).", "r²SCAN+rVV10 single point in our DFT code, with a search for lower electronic states, 13 runs (120 to 135 atoms): 551 to 1,824 s each on 16 vCPUs (AMD EPYC, AMD EPYC 9755, Intel Xeon).", "r²SCAN+rVV10 relaxation of a molecule in our DFT code, with the learned potential PET-MAD choosing the steps, 3 runs (8 to 15 atoms): 28 to 36 s each on 8 vCPUs (AMD EPYC, Intel Xeon).", "r²SCAN+rVV10 single point of a molecule in our DFT code, with a search for lower electronic states, 3 runs (8 to 15 atoms): 21 to 37 s each on 8 vCPUs (AMD EPYC, AMD EPYC 9755).", "r²SCAN+rVV10 search for saddles and their ends in our DFT code, with the learned potential PET-MAD choosing the steps (135 atoms): 7,115 s on 16 vCPUs (Intel Xeon).", "search for the lowest product with the learned potential PET-MAD and D3(BJ) (135 atoms): 343 s on 16 vCPUs (Intel Xeon).", "rev-vdW-DF2 single point of a molecule in our DFT code, with a search for lower electronic states, 2 runs (8 to 15 atoms): 15 to 21 s each on 8 vCPUs (AMD EPYC).", "RPBE single point of a molecule in our DFT code, with a search for lower electronic states, 2 runs (8 to 15 atoms): 7 to 12 s each on 8 vCPUs (AMD EPYC).", "rev-vdW-DF2 single point in our DFT code, with a search for lower electronic states (120 atoms): 443 s on 16 vCPUs (AMD EPYC).", "RPBE single point in our DFT code, with a search for lower electronic states (120 atoms): 341 s on 16 vCPUs (AMD EPYC).", "rev-vdW-DF2 single points on 4 structures in our DFT code, with a search for lower electronic states (135 atoms): 1,864 s on 16 vCPUs (Intel Xeon).", "RPBE single points on 4 structures in our DFT code, with a search for lower electronic states (135 atoms): 1,595 s on 16 vCPUs (AMD EPYC).", "r²SCAN+rVV10 force constants by finite differences in our DFT code, 5 runs (120 to 135 atoms): 1,998 to 13,058 s each on 16 vCPUs (AMD EPYC, AMD EPYC 9755, Intel Xeon).", "r²SCAN+rVV10 force constants by finite differences in our DFT code, 2 runs (8 to 15 atoms): 112 to 366 s each on 8 vCPUs (AMD EPYC)."]}